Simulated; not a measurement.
{"material": "amorphous SiO₂/largely crystalline HfO₂ with an oxide layer of 75% Gd and 25% Zr", "family": "dipole layers between amorphous silica and largely crystalline hafnia", "design": {"dopant": "Zr", "codopant": "Gd", "share": 75}, "added_cations_1e14_per_cm2": {"Gd": 5.44, "Zr": 1.81}, "method": "Learned potentials made this structure. NEP89 quenched the two films, and PET-MAD relaxed them, and then, with every mass set to 25 u, melted the middle of the stack at 5000 K, held it at 3200 K for 4.5 ps, cooled it to 1400 K in 9 ps and then to 100 K, and relaxed it. r²SCAN in VASP at 420 eV (PAW, Γ point, dipole correction) then relaxed it for up to 12 steps, towards 0.12 eV/Å. Atoms tagged 0 stayed where the potentials put them, and those tagged 2 moved as one body. A threshold shift is the vacuum step of a blank, which is the same stack with a layer of HfO₂, less this stack's. The learned potential is poor for open 4f shells, so it melted Y in place of Gd, and only the DFT relaxation tells the two apart. There Gd is trivalent, with its 4f electrons held in the core, so their levels are left out of the gap. Our DFT code has no PAW file of Eu, Gd or Yb with 4f in the core, so VASP calculated these cells. The undoped ones are our DFT code's.", "check_against_measurements": "This method missed its check: for six elements, differences between mean shifts were 0.32 V off, where 0.25 was allowed and predicting no change gives 0.44. That supports a large change's direction, and not its size. The other quantities are unchecked. Measured with Gd alone, in other stacks: about −0.35 V from a cap of unknown dose, though +0.11 V without the gate's silicon overlayer (Caraveo-Frescas et al., Applied Physics Letters, 2012). No measured shift was compared for Zr.", "limits": "There is no silicon channel, gate metal or fixed charge, and the layer was put at the interface by hand. The potentials have no explicit long-range electrostatics. PET-MAD's energies favour large dipoles more than r²SCAN's do, so it probably exaggerates differences between layers. The slab's free faces can set its gap. The melt's height is fixed by an assumed volume for each oxide, which the added thickness mostly repeats.", "note": "This is one small glass. Its step scatters from glass to glass by 0.6 to 1.2 V, depending on the layer, so only the mean of many is a prediction. A state's shares are of its weight inside VASP's PAW spheres, and another division would give other shares.", "zero_of_the_shifts": "The blank only adds HfO₂ to HfO₂, which should shift nothing, yet its vacuum step lies 0.26 ± 0.05 V from that of the stack with no layer, for an unknown cause. So the zero of these shifts is unsure by about that much, and those from the blank were mostly more negative than the measured ones. This layer's mean shift is negative from the blank and positive from the stack with no layer, so the calculation doesn't show which way it moves a threshold.", "threshold_shift_of_all_cells_V": {"mean": -0.244, "standard_error": 0.07, "cells": 128, "mean_from_the_stack_with_no_layer": 0.021}, "r2SCAN": {"vacuum_step_hafnia_less_silica_eV": -1.891, "slab_gap_eV": 3.996, "highest_filled_state_shares": {"Si": 0.01, "O": 0.97, "Hf": 0.0, "Gd": 0.02, "Zr": 0.0}, "lowest_empty_state_shares": {"Si": 0.0, "O": 0.14, "Hf": 0.85, "Gd": 0.0, "Zr": 0.0}, "threshold_shift_V": 1.04, "largest_force_left_eV_per_angstrom": 0.242, "dopants": {"Gd": {"effective_coordination_number": 5.57, "oxygen_bond_angstrom": 2.315, "share_of_its_oxygens_on_Si": 0.54, "share_of_its_oxygens_on_Hf": 0.42}, "Zr": {"effective_coordination_number": 4.69, "oxygen_bond_angstrom": 2.061, "share_of_its_oxygens_on_Si": 0.2, "share_of_its_oxygens_on_Hf": 0.6}}, "Si_O_Si_bridges": 41, "oxygens_on_one_Si": 14, "O_O_bonds": 0}, "structure_from_the_learned_potentials": {"cell_angstrom": [10.5, 10.5, 29.0], "elements": "Si O Si O O O O O O Si O O O O Si Si O Si O Si O O O O Si O Si Si O O Si O O Si Si Si O O O Si O Si O O O Si Si Si Si O O O O O O O O O O O Si Si O O Si O O Si O O O O O O O Hf Hf O O Hf O O O Hf O O Hf O Hf O O Hf O Hf O O Hf Hf O O Hf O O Hf O O O O Hf Hf Hf O O O O O Hf O Hf O O O O O O O O Hf Hf O O O Hf Hf Hf O O O O O O Hf Hf O O Gd O Gd Gd Zr O Gd O O Gd O Zr O O O O O O Gd O", "tags": "000101000011010100011110011110011111011001010010000110010001110111100011112121111121212121212111112212112121222211122122222112111221221212221222111111111111111111111", "positions_angstrom": [[9.522, 5.212, 6.328], [1.116, 10.161, 7.539], [8.882, 2.516, 6.322], [8.094, 1.799, 14.524], [2.77, 6.05, 5.496], [2.206, 3.044, 12.412], [8.828, 3.955, 5.544], [6.67, 3.954, 8.894], [2.35, 8.626, 5.614], [1.227, 9.735, 5.949], [0.222, 7.379, 11.77], [8.481, 6.132, 11.861], [7.623, 1.512, 6.054], [4.213, 8.358, 9.938], [9.323, 7.994, 6.268], [3.403, 4.485, 9.078], [2.025, 3.406, 5.233], [4.542, 7.228, 8.779], [2.175, 1.933, 7.284], [10.086, 0.593, 10.567], [6.255, 2.166, 10.773], [0.616, 1.496, 9.548], [0.225, 0.603, 12.03], [5.944, 7.46, 7.96], [6.15, 8.318, 6.58], [6.063, 9.41, 14.989], [9.098, 7.637, 11.65], [9.139, 8.945, 8.86], [3.092, 0.297, 9.061], [8.635, 5.38, 7.696], [1.447, 2.0, 5.827], [4.802, 1.419, 15.823], [3.72, 10.22, 14.217], [4.722, 10.335, 15.455], [9.018, 4.631, 11.661], [1.706, 4.347, 11.634], [1.71, 0.561, 5.106], [4.24, 3.149, 9.402], [6.495, 0.003, 12.46], [3.375, 7.465, 6.064], [9.518, 6.581, 5.486], [8.083, 3.37, 14.28], [7.717, 8.217, 6.16], [4.361, 5.766, 9.415], [3.365, 7.484, 7.69], [2.111, 4.739, 6.21], [1.337, 7.082, 12.947], [8.258, 4.146, 8.671], [6.875, 0.624, 7.221], [3.033, 4.495, 7.505], [9.944, 7.774, 7.774], [8.243, 3.659, 12.672], [0.096, 4.394, 12.026], [5.924, 9.937, 6.673], [8.842, 2.826, 7.919], [8.431, 0.757, 10.719], [4.935, 7.755, 5.609], [0.576, 4.932, 6.708], [10.242, 9.147, 5.58], [10.259, 9.724, 9.696], [6.79, 0.639, 11.017], [5.781, 2.682, 9.317], [5.98, 1.523, 8.213], [8.512, 8.06, 10.104], [4.123, 10.035, 10.058], [8.941, 4.226, 10.112], [5.757, 10.288, 10.022], [1.67, 0.915, 8.436], [10.326, 1.927, 5.95], [8.086, 10.448, 8.066], [2.111, 4.513, 10.076], [3.587, 10.362, 11.536], [6.681, 0.938, 18.35], [8.554, 9.481, 16.39], [1.442, 4.666, 23.889], [1.382, 10.328, 17.907], [8.447, 6.111, 22.359], [3.027, 1.254, 17.992], [5.255, 6.227, 16.32], [10.03, 7.409, 19.735], [3.427, 3.816, 18.007], [1.481, 1.14, 20.208], [6.69, 2.275, 21.883], [10.208, 2.259, 19.761], [1.435, 2.222, 23.827], [4.999, 6.292, 20.188], [3.19, 3.518, 23.466], [1.43, 6.594, 20.159], [6.692, 3.525, 23.47], [9.279, 4.086, 15.173], [4.945, 9.916, 23.886], [3.201, 2.454, 19.712], [10.188, 7.518, 21.868], [3.308, 7.604, 19.812], [6.509, 3.795, 17.849], [8.446, 8.847, 19.826], [8.442, 10.223, 18.31], [4.871, 10.24, 18.621], [6.695, 10.245, 22.073], [8.447, 9.923, 23.884], [6.848, 2.577, 19.522], [3.195, 4.989, 22.074], [8.725, 3.5, 19.11], [6.776, 7.654, 19.8], [10.191, 10.244, 22.062], [1.212, 4.194, 16.63], [3.189, 2.268, 21.878], [3.244, 6.343, 18.246], [4.945, 0.86, 22.364], [10.194, 8.772, 23.452], [1.442, 0.856, 22.351], [10.183, 2.272, 21.872], [10.463, 8.873, 18.402], [5.045, 3.605, 19.904], [6.611, 8.974, 18.112], [8.443, 2.23, 23.835], [4.945, 6.107, 22.362], [6.767, 6.412, 18.226], [3.196, 8.77, 23.456], [6.705, 7.523, 21.877], [3.198, 7.516, 21.873], [3.196, 10.241, 22.065], [4.939, 4.668, 23.894], [1.328, 3.65, 19.617], [8.22, 6.821, 16.04], [1.444, 7.475, 23.822], [4.724, 1.082, 20.167], [1.608, 5.106, 18.274], [5.115, 5.271, 14.612], [8.454, 7.479, 23.834], [6.694, 4.996, 22.08], [5.026, 8.798, 20.003], [8.442, 0.864, 22.357], [1.444, 6.102, 22.355], [5.065, 5.1, 18.438], [4.937, 2.225, 23.84], [8.425, 6.326, 20.268], [4.95, 7.476, 23.832], [8.444, 4.673, 23.891], [10.193, 4.99, 22.07], [10.144, 1.006, 18.138], [6.7, 8.773, 23.462], [10.19, 3.519, 23.462], [1.445, 9.916, 23.877], [8.674, 8.625, 12.832], [1.003, 4.238, 14.495], [3.454, 4.249, 15.002], [4.517, 8.723, 12.822], [8.383, 4.86, 17.196], [3.205, 2.613, 16.196], [1.818, 2.036, 14.969], [10.258, 7.926, 16.152], [1.178, 9.572, 16.182], [5.223, 6.778, 13.459], [7.966, 10.262, 14.053], [10.296, 6.192, 18.007], [6.602, 7.815, 16.428], [4.377, 9.509, 16.806], [8.475, 1.14, 20.204], [2.144, 5.645, 12.556], [0.659, 6.67, 14.411], [2.774, 9.286, 18.97], [6.711, 4.128, 14.753], [2.156, 0.876, 12.97], [2.414, 8.24, 13.007]]}, "structure_after_r2SCAN": {"cell_angstrom": [10.5, 10.5, 29.0], "elements": "Si O Si O O O O O O Si O O O O Si Si O Si O Si O O O O Si O Si Si O O Si O O Si Si Si O O O Si O Si O O O Si Si Si Si O O O O O O O O O O O Si Si O O Si O O Si O O O O O O O Hf Hf O O Hf O O O Hf O O Hf O Hf O O Hf O Hf O O Hf Hf O O Hf O O Hf O O O O Hf Hf Hf O O O O O Hf O Hf O O O O O O O O Hf Hf O O O Hf Hf Hf O O O O O O Hf Hf O O Gd O Gd Gd Zr O Gd O O Gd O Zr O O O O O O Gd O", "tags": "000101000011010100011110011110011111011001010010000110010001110111100011112121111121212121212111112212112121222211122122222112111221221212221222111111111111111111111", "positions_angstrom": [[9.522, 5.212, 6.328], [1.116, 10.161, 7.539], [8.882, 2.516, 6.322], [8.247, 1.866, 14.476], [2.77, 6.05, 5.496], [2.25, 3.023, 12.323], [8.828, 3.955, 5.544], [6.67, 3.954, 8.894], [2.35, 8.626, 5.614], [1.227, 9.735, 5.949], [0.347, 7.353, 11.556], [8.576, 6.158, 11.811], [7.623, 1.512, 6.054], [4.246, 8.377, 9.925], [9.323, 7.994, 6.268], [3.409, 4.48, 9.054], [2.025, 3.406, 5.233], [4.542, 7.228, 8.779], [2.175, 1.933, 7.284], [10.098, 0.607, 10.559], [6.24, 2.153, 10.765], [0.644, 1.503, 9.565], [0.176, 0.613, 12.05], [5.944, 7.46, 7.96], [6.15, 8.318, 6.58], [6.234, 9.448, 14.832], [9.224, 7.638, 11.543], [9.148, 8.979, 8.831], [3.118, 0.287, 8.992], [8.635, 5.38, 7.696], [1.447, 2.0, 5.827], [4.987, 1.44, 15.638], [3.863, 10.193, 14.07], [4.886, 10.359, 15.273], [9.078, 4.651, 11.616], [1.734, 4.304, 11.518], [1.71, 0.561, 5.106], [4.244, 3.152, 9.401], [6.599, -0.026, 12.389], [3.375, 7.465, 6.064], [9.518, 6.581, 5.486], [8.268, 3.423, 14.215], [7.717, 8.217, 6.16], [4.345, 5.77, 9.424], [3.365, 7.484, 7.69], [2.111, 4.739, 6.21], [1.49, 7.094, 12.717], [8.258, 4.146, 8.671], [6.875, 0.624, 7.221], [3.033, 4.495, 7.505], [9.944, 7.774, 7.774], [8.243, 3.706, 12.605], [0.146, 4.372, 11.973], [5.924, 9.937, 6.673], [8.842, 2.826, 7.919], [8.455, 0.819, 10.653], [4.935, 7.755, 5.609], [0.576, 4.932, 6.708], [10.242, 9.147, 5.58], [10.272, 9.736, 9.693], [6.831, 0.64, 10.953], [5.779, 2.686, 9.311], [5.98, 1.523, 8.213], [8.523, 8.075, 10.062], [4.164, 10.062, 9.988], [8.97, 4.215, 10.087], [5.814, 10.263, 9.966], [1.67, 0.915, 8.436], [10.326, 1.927, 5.95], [8.086, 10.448, 8.066], [2.063, 4.459, 9.957], [3.681, 10.463, 11.456], [6.858, 1.005, 18.129], [8.747, 9.57, 16.181], [1.608, 4.756, 23.621], [1.548, 10.408, 17.684], [8.613, 6.201, 22.091], [3.21, 1.322, 17.787], [5.385, 6.268, 16.114], [10.204, 7.476, 19.477], [3.607, 3.883, 17.841], [1.638, 1.21, 19.96], [6.856, 2.365, 21.615], [10.362, 2.331, 19.511], [1.602, 2.312, 23.558], [5.165, 6.381, 19.965], [3.357, 3.608, 23.198], [1.605, 6.669, 19.919], [6.858, 3.615, 23.202], [9.531, 4.124, 14.994], [5.111, 10.006, 23.618], [3.363, 2.525, 19.486], [10.355, 7.608, 21.6], [3.477, 7.695, 19.561], [6.633, 3.844, 17.687], [8.626, 8.904, 19.542], [8.606, 10.306, 18.066], [5.051, 10.314, 18.396], [6.861, 10.335, 21.804], [8.614, 10.013, 23.616], [6.994, 2.631, 19.314], [3.361, 5.079, 21.806], [8.869, 3.544, 18.896], [6.946, 7.736, 19.545], [10.358, 10.334, 21.794], [1.481, 4.251, 16.446], [3.356, 2.358, 21.61], [3.422, 6.408, 18.033], [5.111, 0.949, 22.096], [10.361, 8.862, 23.184], [1.609, 0.946, 22.083], [10.35, 2.362, 21.604], [10.682, 8.952, 18.192], [5.198, 3.687, 19.732], [6.782, 9.054, 17.881], [8.609, 2.32, 23.567], [5.111, 6.197, 22.094], [6.892, 6.476, 18.0], [3.362, 8.86, 23.188], [6.871, 7.613, 21.609], [3.365, 7.606, 21.605], [3.363, 10.331, 21.797], [5.105, 4.758, 23.626], [1.479, 3.704, 19.376], [8.366, 6.91, 15.823], [1.611, 7.565, 23.553], [4.915, 1.169, 19.924], [1.783, 5.186, 18.076], [5.35, 5.28, 14.448], [8.621, 7.569, 23.566], [6.86, 5.086, 21.812], [5.194, 8.868, 19.754], [8.609, 0.953, 22.089], [1.61, 6.192, 22.087], [5.218, 5.158, 18.266], [5.104, 2.315, 23.571], [8.591, 6.415, 20.013], [5.116, 7.566, 23.564], [8.61, 4.763, 23.622], [10.36, 5.08, 21.802], [10.311, 1.077, 17.907], [6.866, 8.863, 23.194], [10.356, 3.609, 23.194], [1.612, 10.006, 23.608], [8.898, 8.63, 12.747], [1.208, 4.274, 14.318], [3.709, 4.244, 14.764], [4.728, 8.735, 12.633], [8.486, 4.911, 16.949], [3.413, 2.679, 16.029], [2.0, 2.042, 14.887], [10.452, 7.975, 15.929], [1.35, 9.682, 15.948], [5.452, 6.769, 13.29], [8.199, 10.315, 13.932], [10.487, 6.258, 17.78], [6.728, 7.856, 16.211], [4.516, 9.542, 16.623], [8.646, 1.198, 19.969], [2.244, 5.626, 12.359], [0.841, 6.724, 14.198], [2.94, 9.369, 18.747], [6.999, 4.247, 14.849], [2.207, 0.816, 12.916], [2.58, 8.24, 12.738]]}, "run_times": ["melt and quench of 2 cells with the learned potential PET-MAD, 64 runs (165 atoms): 2,067 to 12,737 s each on 4 vCPUs (AMD EPYC, Intel Xeon).", "r²SCAN relaxation in VASP, 128 runs (165 atoms): 1,001 to 4,158 s each on 16 vCPUs (AMD EPYC, Intel Xeon).", "HSE06 single point in VASP, 4 runs (165 atoms): 1,374 to 1,859 s each on 16 vCPUs (AMD EPYC, Intel Xeon)."]}